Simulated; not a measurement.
{"formula": "Ba5Nb2O10", "space_group": "Cmc2_1", "property": "band gap", "method": {"name": "HSE06, without phonons or spin–orbit coupling, but for the values that name the coupling", "program": "dft"}, "notes": ["HSE06's band edges were sought on its k-mesh, at points where the ground state's bands lie at or near their edges, and where its own levels pointed to a narrower gap. So a place that symmetry doesn't fix is usually taken from those bands, and is only rough.", "Coordinates of k are in the reciprocal axes of the conventional cell."], "values": {"band_gap_eV": 4.17, "gap_type": "indirect", "valence_top_at": "near k = (0.21, 0.73, 0)", "conduction_bottom_at": "Γ", "least_direct_gap_eV": 4.22, "least_direct_gap_at": "Γ", "band_gap_with_spin_orbit_eV": 4.16}, "structure": {"cell": {"a": 6.045, "b": 10.603, "c": 18.197}, "sites": [["Ba", "4a", 0, 0.0038, 0], ["Ba", "4a", 0, 0.0047, 0.2302], ["Ba", "4a", 0, 0.3111, 0.3874], ["Ba", "4a", 0, 0.3245, 0.6139], ["Ba", "4a", 0, 0.3477, 0.8425], ["Nb", "4a", 0, 0.3356, 0.0355], ["Nb", "4a", 0, 0.3407, 0.1967], ["O", "4a", 0, 0.071, 0.366], ["O", "4a", 0, 0.193, 0.1272], ["O", "4a", 0, 0.4769, 0.9734], ["O", "4a", 0, 0.4874, 0.7332], ["O", "8b", 0.2218, 0.407, 0.1109], ["O", "8b", 0.2289, 0.2373, 0.9904], ["O", "8b", 0.2398, 0.2847, 0.2549]], "relaxed_in": "r²SCAN", "starting_structure": "a calculated one from the Alexandria database"}, "ground_state": {"method": "r²SCAN", "program": "dft", "energy_above_hull_meV_per_atom": 17, "band_gap_eV": 3.2, "magnetic_order": "none"}, "notes_on_the_results": {"notes": ["The gap with spin–orbit coupling is HSE06's, less the 0.01 eV that the coupling takes from the gap in r²SCAN on this structure."], "on_the_method": {"known_error": "In our tests on 35 oxides of early transition metals to which it gave over 4 eV, HSE06's gap was always wider than the measured one, mostly an edge of absorption, by 1.0 eV on average."}}, "run_times": {"this_property": ["HSE06 single point with band energies (34 atoms, 9 k-points, bands at 8 k-points): 81 s on 16 vCPUs (AMD EPYC).", "r²SCAN+SOC single point with band energies (34 atoms, 24 k-points, with a search for the band edges over many further k-points): 3.2 min on 16 vCPUs (AMD EPYC).", "Together these used 73 vCPU-minutes.", "Of these, the runs added for a study of the band edges with spin–orbit coupling (methods run: r²SCAN+SOC) used 51 vCPU-minutes.", "A calculation may also rest on runs that weren't added for it."]}}